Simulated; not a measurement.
{"formula": "CsYHgSe3", "space_group": "Cmcm", "property": "relaxed structure and ground state", "method": {"name": "vdW-DF-cx", "program": "VASP 6.6.1", "in_general": "The crystal is relaxed with density functional theory in VASP, a plane-wave PAW code, using vdW-DF-cx, a nonlocal van der Waals functional, with spin. DFT starts from a learned potential's guess (PET-MAD or PET-OMat) where that lies near the starting structure, and from the starting structure too where the guess goes far. A few collinear magnetic orders are tried wherever a moment survives, and the relaxation keeps the starting symmetry unless such an order lowers it. All this is at 0 K, for perfectly ordered crystals, without zero-point energy, spin–orbit coupling or a Hubbard U. VASP gives the energies, forces and stresses, and our own optimiser moves the atoms and the cell, with the stress corrected for the finite cutoff."}, "values": {"volume_Å3_per_atom": 30.45, "density_g_per_cm3": 5.99, "formation_energy_eV_per_atom": -1.284, "band_gap_eV": 1.36, "least_direct_gap_eV": 1.36, "magnetic_order": "none"}, "structure": {"cell": {"a": 4.216, "b": 15.814, "c": 10.961}, "sites": [["Cs", "4c", 0, 0.254, 0.25], ["Y", "4a", 0, 0, 0], ["Hg", "4c", 0, 0.5464, 0.25], ["Se", "4c", 0, 0.9369, 0.25], ["Se", "8f", 0, 0.3773, 0.5392]], "relaxed_in": "vdW-DF-cx", "starting_structure": "a measured one from the Crystallography Open Database", "before_relaxation": {"space_group": "Cmcm", "cell": {"a": 4.223, "b": 15.839, "c": 10.997}, "sites": [["Cs", "4c", 0, 0.2563, 0.25], ["Y", "4a", 0, 0, 0], ["Hg", "4c", 0, 0.5472, 0.25], ["Se", "4c", 0, 0.9399, 0.25], ["Se", "8f", 0, 0.3784, 0.5416]]}}, "measured": ["Measured at 153 K: a = 4.223 Å, b = 15.839 Å and c = 10.997 Å (Mitchell et al., Inorganic Chemistry, 2003; COD 4313795). The relaxed volume is 0.7% smaller. In the measured cell, the relaxed fractional coordinates put every atom within 0.05 Å of its measured place."], "notes_on_the_results": {"notes": ["Relaxed CsYHgSe₃: space group Cmcm, 12 atoms in the primitive cell, 30.45 Å³ per atom, 5.99 g/cm³", "Neighbours: Cs has 8 Se (2 at 3.58, 2 at 3.72 and 4 at 3.75 Å). Y has 6 Se (4 at 2.90 and 2 at 2.92 Å) [YSe₆ octahedron, angles 85 to 95°]. Hg has 4 Se (2 at 2.61 and 2 at 2.73 Å) [HgSe₄ tetrahedron, angles 101 to 125°]. Se1 has 2 Hg at 2.73 Å, 2 Y at 2.92 Å and 2 Cs at 3.58 Å. Se2 has 1 Hg at 2.61 Å, 2 Y at 2.90 Å and 3 Cs (1 at 3.72 and 2 at 3.75 Å). The shortest Y–Hg distance is 3.53 Å and Cs–Hg 3.90 Å.", "Formation energy: −1.284 eV per atom, from bcc Cs (space group Im-3m), hcp Y (space group P6_3/mmc), β-Hg (space group I4/mmm; vdW-DF-cx puts this form 13 meV per atom lower than α-Hg) and trigonal Se (space group P3_121).", "Magnetism: no moments survive from a start with parallel spins.", "Band gap (vdW-DF-cx): 1.36 eV, direct, at Γ."]}, "run_times": {"this_calculation": ["VASP, vdW-DF-cx single point, 2 runs (12 atoms): 87 s (20 k-points, spin-polarised, light settings) and 1.8 min (81 k-points) on 16 vCPUs (AMD EPYC).", "The learned potential PET-OMat, finite-difference Hessian to precondition DFT's relaxation (12 atoms): 9 s on 4 vCPUs (Intel Xeon).", "VASP, vdW-DF-cx relaxation (12 atoms, 20 k-points, 4 steps): 4.8 min on 16 vCPUs (Intel Xeon).", "VASP, vdW-DF-cx single point with band energies (12 atoms, 48 k-points, bands at 53 k-points): 3.1 min on 16 vCPUs (Intel Xeon).", "Together these used 3.0 vCPU-hours."]}}